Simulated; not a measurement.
{"formula": "CoS2O6F2", "space_group": "P-3", "property": "band gap and magnetic moments under pressure", "method": {"name": "r²SCAN+U+rVV10 (U = 2.3 eV on Co), from cells of slightly less and more volume with the shape and atoms relaxed, at 0 K", "program": "dft", "known_error": "In our tests of r²SCAN on nine mostly stiff crystals without moments, the gap's dE/d ln V was on average 1.0 eV from the measured one and its dE/dP 7 meV per GPa, though a soft crystal's error per GPa can be many times that, and those tests say nothing of a magnet's slopes."}, "notes": ["Its molecules, chains or layers are only weakly bound to one another, so the modulus, and any slope per GPa, is rough.", "The remaining notes are on the crystal's structure and ground state.", "In our tests on oxides, the gap in r²SCAN with a U missed measured ones by 0.5 eV on average, and was about as often too wide as too narrow.", "r²SCAN+U+rVV10 can choose the wrong magnetic order, or give one to a crystal that really has none."], "caution": "Some of these results are doubtful; see the notes after them.", "values": {"gap_slope_with_pressure_meV_per_GPa": 3.9, "gap_slope_with_log_volume_eV": -0.09, "least_direct_gap_slope_with_log_volume_eV": 0.17, "log_moment_slope_with_log_volume": 0.0, "hydrostatic_bulk_modulus_GPa": 23.5}, "structure": {"cell": {"a": 4.958, "c": 6.661}, "sites": [["Co", "1a", 0, 0, 0], ["S", "2d", "1/3", "2/3", 0.2318], ["O", "6g", 0.0652, 0.3692, 0.1812], ["F", "2d", "1/3", "2/3", 0.4655]], "relaxed_in": "r²SCAN+U+rVV10 (U = 2.3 eV on Co)", "starting_structure": "a guess, made by putting other elements into another crystal's structure, and relaxing or resizing it with learned potentials"}, "ground_state": {"method": "r²SCAN+U+rVV10", "program": "dft", "energy_above_hull_meV_per_atom": 0, "band_gap_eV": 3.75, "magnetic_order": "ferromagnetic", "kind_of_order_is_decided_in_this_method": false}, "notes_on_the_results": {"notes": ["With 2% less and more volume (steps of 0.02 in ln V), and the shape and atoms relaxed, in the same magnetic order, the pressure changes by +0.52 and −0.42 GPa, which is a bulk modulus of 23.5 GPa. Each 1% of volume changes a by 0.24% and c by 0.51%.", "The r²SCAN+U+rVV10 gap changes by +1 meV when squeezed and by −2 meV when stretched, so dE/d ln V is −0.09 eV and dE/dP is 3.9 meV per GPa.", "The least direct gap changes by −4 meV when squeezed and by +3 meV when stretched, so its dE/d ln V is 0.17 eV and its dE/dP is −7.2 meV per GPa.", "The integral of the spin density's size, which is 0.28 μB per atom, changes by +0.01% when squeezed and by −0.01% when stretched, so d ln m/d ln V is 0.00. The net moment doesn't change.", "A slope of under 1 eV in the volume is within the method's error, so even its sign is unsure.", "The remaining notes are on the crystal's structure and ground state.", "The magnetic order is undecided, since the lowest states are too close to rank with confidence."]}, "run_times": {"this_property": ["r²SCAN+U+rVV10 relaxation in a fixed cell, 7 runs (11 atoms, 288 k-points, spin-polarised): from 10 s (1 step) to 33 s (6 steps) on 16 vCPUs (AMD EPYC), summing to 2.2 min.", "r²SCAN+U+rVV10 single point with band energies, 3 runs (11 atoms, 288 k-points, spin-polarised): from 11 s (bands at 48 k-points) to 13 s (bands at 30 k-points) on 16 vCPUs (AMD EPYC), summing to 36 s.", "Together these used 45 vCPU-minutes."]}}